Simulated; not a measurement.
{"formula": "CaMg(CO3)2", "space_group": "R-3", "property": "Seebeck coefficient against doping and temperature", "of": {"carriers": "electrons"}, "method": {"name": "Boltzmann equation at a constant relaxation time, on HSE06's bands with spin–orbit coupling, as our own script fitted them to its levels and r²SCAN's", "program": "The DFT code and BoltzTraP2 26.3.1"}, "notes": ["BoltzTraP2 interpolated the bands from 334 k-points that symmetry leaves distinct, and misses further points near the edges by about 1 meV.", "Each mass is that of one parabolic band with as many electrons and the same conductivity or Seebeck coefficient.", "The values without an axis are for grains of all orientations side by side.", "While one sign of carrier conducts, the coefficient depends on how the relaxation time changes with energy, and not on its length. The second set of values has scattering in proportion to the density of states, which in doped crystals missed measurements by more, nearly always falling short, and sometimes had the wrong sign.", "Doping only moves the Fermi level in the static crystal's bands, which is crude at 10²¹ per cm³. Phonon drag and polarons are left out, and whether the crystal can be so doped or so heated isn't calculated.", "The remaining notes are on the crystal's structure and ground state.", "The gap in r²SCAN is typically 20 to 30% too narrow, by our tests."], "caution": "Some of these results are doubtful; see the notes after them.", "values": {"net_doping_per_cm3": [1e+18, 1e+19, 1e+20, 1e+21], "seebeck_coefficient_microvolt_per_K": {"300 K": [-588, -390, -198, -66], "600 K": [-679, -481, -286, -120], "900 K": [-737, -539, -343, -163]}, "seebeck_coefficient_with_scattering_by_density_of_states_microvolt_per_K": {"300 K": [-550, -352, -163, -26], "600 K": [-625, -427, -231, -60], "900 K": [-672, -474, -277, -93]}, "seebeck_coefficient_by_axis_microvolt_per_K": {"a": {"300 K": [-584, -386, -194, -60], "600 K": [-672, -474, -279, -114], "900 K": [-731, -533, -337, -160]}, "c": {"300 K": [-606, -409, -218, -84], "600 K": [-706, -508, -313, -137], "900 K": [-756, -558, -360, -170]}}, "conductivity_over_relaxation_time_1e18_per_ohm_m_s": {"300 K": [0.016, 0.16, 1.6, 14], "600 K": [0.015, 0.15, 1.5, 13], "900 K": [0.013, 0.13, 1.3, 12]}, "conductivity_over_relaxation_time_by_axis_1e18_per_ohm_m_s": {"a": {"300 K": [0.02, 0.2, 1.9, 16], "600 K": [0.018, 0.18, 1.7, 15], "900 K": [0.015, 0.15, 1.5, 13]}, "c": {"300 K": [0.0087, 0.087, 0.9, 11], "600 K": [0.0098, 0.098, 1.0, 11], "900 K": [0.0097, 0.097, 0.97, 9.6]}}, "fermi_level_above_the_conduction_band_bottom_eV": {"300 K": [-0.12, -0.06, 0.01, 0.16], "600 K": [-0.29, -0.17, -0.04, 0.14], "900 K": [-0.48, -0.3, -0.12, 0.1]}, "conductivity_mass_in_electron_masses": {"300 K": [1.7, 1.8, 1.8, 1.9], "600 K": [1.9, 1.9, 1.9, 2.1], "900 K": [2.1, 2.1, 2.1, 2.4]}, "seebeck_mass_in_electron_masses": {"300 K": [2.1, 2.1, 2.0, 2.2], "600 K": [2.1, 2.1, 2.1, 2.3], "900 K": [2.2, 2.2, 2.2, 2.3]}, "highest_power_factor_over_relaxation_time_1e10_W_per_m_K2_s": {"300 K": 6.8, "600 K": 20, "900 K": 31}, "doping_at_that_power_factor_per_cm3": {"300 K": 2e+20, "600 K": 8e+20, "900 K": 1e+21}, "seebeck_coefficient_at_that_power_factor_microvolt_per_K": {"300 K": -141, "600 K": -131, "900 K": -163}, "gap_of_these_bands_eV": 7.21}, "structure": {"cell": {"a": 4.81, "c": 15.937}, "sites": [["Ca", "3a", 0, 0, 0], ["Mg", "3b", 0, 0, 0.5], ["C", "6c", 0, 0, 0.2427], ["O", "18f", 0.0342, 0.2826, 0.2437]], "relaxed_in": "r²SCAN", "starting_structure": "a measured one from the Crystallography Open Database"}, "ground_state": {"method": "r²SCAN", "program": "dft", "energy_above_hull_meV_per_atom": 0, "magnetic_order": "none"}, "notes_on_the_results": {"notes": ["The bands are r²SCAN's, corrected by a fit to HSE06's own levels at 55 k-points. Near the edges the fit misses a point that is left out of it by about 2 meV, on average.", "The bands have a gap of 7.21 eV, against a gap of 5.88 eV in r²SCAN with spin–orbit coupling.", "Within 0.3 eV of their bottom, the conduction bands have minima at the zone-boundary point k = (0, 0, 1.5) (one valley) and at the zone-boundary point k = (0, 0, 1.5) (one valley, 0.13 eV higher). Here k is in the reciprocal axes of the conventional cell. Valleys with a barrier of under 15 meV between them count as one.", "The highest power factor is sought among the dopings of 10¹⁷ to 10²¹ per cm³ that give the coefficient the carriers' own sign, and leave the Fermi level within 0.5 eV of the gap. At 900 K it is still rising at one of those limits."], "on_the_method": {"known_error": "In our only tests with gaps over 1 eV in r²SCAN, on three oxides and TiCoSb, whose gaps reach 2.2 eV, it fell short of all 14 measured coefficients, typically by a third."}}, "run_times": {"this_property": ["r²SCAN+SOC single point with band energies, 5 runs (10 atoms, 98 k-points): from 6 s (bands at 14 k-points) to 20 s (bands at 140 k-points) on 16 vCPUs (AMD EPYC), summing to 58 s.", "Gaussian-process model of a hybrid's correction to the bands, 3 runs: 1 to 2 s each on 4 vCPUs (AMD EPYC), summing to 5 s.", "HSE06+SOC single point with band energies, 2 runs (10 atoms, 4×4×4 k-mesh, light settings): 45 s (bands at 18 k-points) and 52 s (bands at 23 k-points) on 16 vCPUs (AMD EPYC).", "BoltzTraP2, band interpolation and Boltzmann transport (10 atoms, 9 bands, 334 irreducible k-points): 6 s on 4 vCPUs (AMD EPYC).", "BoltzTraP2, band interpolation and search for valleys (10 atoms, 9 bands, 334 irreducible k-points): 3 s on 4 vCPUs (AMD EPYC).", "Together these used 42 vCPU-minutes."]}}